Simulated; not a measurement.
{"formula": "Mo3Ge", "space_group": "Pm-3n", "property": "vacancy", "of": {"defect": "Mo vacancy", "charge": 0}, "method": {"name": "r²SCAN supercell, relaxed in a fixed cell", "program": "dft", "known_error": "In 25 pure metals the vacancy's energy was 0.3 eV from the measured one on average and up to 1.1 eV off; no alloy or metallic compound was checked, and of magnetic compounds only two oxides, whose O vacancies were 0.3 and 0.9 eV too high."}, "notes": ["It is in a supercell of 64 atoms that repeats every 9.9 Å.", "In the compound the chemical potential of Mo is at most its element's, and wherever it is lower, the vacancy costs less by as much."], "values": {"formation_energy_with_its_atom_put_in_its_element_eV": 1.92, "the_same_with_no_atom_moved_eV": 2.31, "element_as": "bcc Mo (space group Im-3m)", "change_of_net_moment_muB": 0.0}, "structure": {"cell": {"a": 4.934}, "sites": [["Mo", "6c", 0.25, 0, 0.5], ["Ge", "2a", 0, 0, 0]], "relaxed_in": "r²SCAN", "starting_structure": "a calculated one from the Materials Project"}, "ground_state": {"method": "r²SCAN", "program": "dft", "energy_above_hull_meV_per_atom": 0, "magnetic_order": "none"}, "notes_on_the_results": {"notes": ["Relaxing moves the nearest atoms: 2 Mo by 0.11 Å inwards on average; 4 Ge by 0.11 Å inwards on average.", "A learned potential (PET-OMat) gave DFT its first guess, and found no other low minimum by pushing the atoms around this vacancy."]}, "run_times": {"this_property": ["The learned potential PET-OMat, relaxations of a supercell with a vacancy (63 atoms, 1 defect position): 20 s on 16 vCPUs (AMD EPYC).", "r²SCAN relaxation in a fixed cell, 2 runs (3×3×3 k-mesh): 2.9 min (63 atoms, 4 steps) and 7.5 min (64 atoms, 5 steps) on 16 vCPUs (AMD EPYC).", "r²SCAN single point, 4 runs (63 atoms): from 33 s (3×3×3 k-mesh) to 5.1 min (3×3×3 k-mesh, spin-polarised) on 16 vCPUs (AMD EPYC), summing to 15 min.", "r²SCAN single point, 2 runs (8 atoms): 5 s (6×6×6 k-mesh) and 13 s (2,048 k-points) on 4 vCPUs (AMD EPYC).", "Together these used 6.8 vCPU-hours.", "Its runs, timed or not, include those on the perfect crystal, but not any shared ones behind its element's energy."]}}